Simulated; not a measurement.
{"formula": "LaCoAs2", "space_group": "P4/nmm", "property": "altermagnetism and spin splitting", "method": {"name": "r²SCAN", "program": "dft", "known_error": "Its classing of a given order agreed with a second analysis for all 137 antiferromagnets in our tests, so it is as sure as the calculated order and structure."}, "notes": ["In the calculated order, spins are opposed in half of the Co–Co pairs at 2.81 Å and in all at 3.98 Å. The real crystal's pattern can be another.", "The remaining notes are on the crystal's structure and ground state.", "r²SCAN puts the magnetic metals Cr, Fe and Co too low in energy beside many of their compounds, so one that has been made can seem unstable, most of all where that element is among its competing phases.", "r²SCAN can give a metal moments that are too large, or that the real one lacks, and can choose the wrong order."], "caution": "The crystal's structure or ground state is in some doubt; see the notes after the results.", "structure": {"origin_choice": 2, "cell": {"a": 3.975, "c": 10.269}, "sites": [["La", "2c", 0.25, 0.25, 0.2613], ["Co", "2a", 0.75, 0.25, 0], ["As", "2b", 0.75, 0.25, 0.5], ["As", "2c", 0.25, 0.25, 0.8766]], "relaxed_in": "r²SCAN", "starting_structure": "a calculated one from the Alexandria database"}, "values": {"is_altermagnet": false, "largest_spin_moment_within_a_sphere_μB": 1.11}, "ground_state": {"method": "r²SCAN", "program": "dft", "energy_above_hull_meV_per_atom": 111, "magnetic_order": "antiferromagnetic"}, "notes_on_the_results": {"notes": ["It isn't an altermagnet, since a translation takes one spin's atoms to the other's, which makes the two spins' bands the same at every k-point. None of the orders that were searched is one.", "The remaining notes are on the crystal's structure and ground state.", "In its magnetic order, a distortion strains the crystal by up to 0.9%, which is averaged out in the structure that is given."]}}